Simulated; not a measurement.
{"formula": "TiRh", "space_group": "Pm-3m", "property": "Bader charges", "method": {"name": "r²SCAN, with Bader's analysis of the density", "program": "our DFT code", "known_error": "In our tests on over 100 crystals, our DFT code's and VASP's mean charges of an element differed by 0.01 e in the median, and by about 0.3 e at most, in perchlorates, where our DFT code's match a calculation with all the electrons."}, "notes": ["A Bader charge is not an oxidation state: in a salt it's usually smaller, and in an alloy it also counts how the atoms share the space.", "Our own script averages the atoms' charges, and gives any maximum of the density on a bond between two like atoms of a non-metal or metalloid to those atoms.", "Electrons between the atoms, as in an electride, count as an atom's unless the density has a maximum there.", "The remaining notes are on the crystal's structure and ground state.", "A real form can lie above another if it is made at high pressure or temperature. DFT can also misrank two forms, as r²SCAN puts rutile above anatase, and hcp Co above bcc."], "structure": {"cell": {"a": 3.09}, "sites": [["Ti", "1a", 0, 0, 0], ["Rh", "1b", 0.5, 0.5, 0.5]], "relaxed_in": "r²SCAN", "starting_structure": "a calculated one from the Materials Project"}, "values": {"mean_charges_e": {"Ti": 1.45, "Rh": -1.45}, "mean_basin_volumes_Å3": {"Ti": 9.6, "Rh": 20.0}}, "ground_state": {"method": "r²SCAN", "program": "our DFT code", "energy_above_hull_meV_per_atom": 46, "magnetic_order": "none"}, "notes_on_the_results": {"notes": ["The remaining notes are on the crystal's structure and ground state.", "The crystal lies 46 meV per atom above another structure of this formula, one built by analogy with a form of ZrRh, in space group Cmcm."]}, "run_times": {"this_property": ["Our DFT code, r²SCAN single point with Bader charges (2 atoms, 6,750 k-points): 4 s on 4 vCPUs (AMD EPYC)."]}}